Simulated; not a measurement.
{"formula": "Sc2Pd2Sn", "space_group": "R-3m", "property": "Bader charges", "method": {"name": "r²SCAN, with Bader's analysis of the density", "program": "our DFT code", "known_error": "In our tests on over 100 crystals, our DFT code's and VASP's mean charges of an element differed by 0.01 e in the median, and by about 0.3 e at most, in perchlorates, where our DFT code's match a calculation with all the electrons."}, "notes": ["A Bader charge is not an oxidation state: in a salt it's usually smaller, and in an alloy it also counts how the atoms share the space.", "Our own script averages the atoms' charges, and gives any maximum of the density on a bond between two like atoms of a non-metal or metalloid to those atoms.", "Electrons between the atoms, as in an electride, count as an atom's unless the density has a maximum there.", "The values leave out spin–orbit coupling."], "caution": "The crystal's structure or ground state is in some doubt; see the notes after the results.", "structure": {"cell": {"a": 4.62, "c": 14.863}, "sites": [["Sc", "6c", 0, 0, 0.2169], ["Pd", "6c", 0, 0, 0.4074], ["Sn", "3a", 0, 0, 0]], "relaxed_in": "r²SCAN", "starting_structure": "a calculated one from the Alexandria database"}, "values": {"mean_charges_e": {"Sc": 1.49, "Pd": -1.22, "Sn": -0.53}, "mean_basin_volumes_Å3": {"Sc": 11.6, "Pd": 22.2, "Sn": 24.0}}, "ground_state": {"method": "r²SCAN", "program": "our DFT code", "energy_above_hull_meV_per_atom": 46, "magnetic_order": "none"}, "notes_on_the_results": {"notes": ["The remaining notes are on the crystal's structure and ground state.", "The crystal lies 46 meV per atom above another structure of this formula, one built by analogy with a form of Sc₂Ni₂Sn, in space group P4/mbm."]}, "run_times": {"this_property": ["Our DFT code, r²SCAN single point with Bader charges (5 atoms, 11×11×11 k-mesh): 23 s on 4 vCPUs (Intel Xeon)."]}}